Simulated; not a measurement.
{"material": "amorphous SiO₂/largely crystalline HfO₂ with an oxide layer of 75% B and 25% Li", "family": "dipole layers between amorphous silica and largely crystalline hafnia", "design": {"dopant": "Li", "codopant": "B", "share": 75}, "added_cations_1e14_per_cm2": {"B": 5.44, "Li": 1.81}, "method": "Learned potentials made this structure. NEP89 quenched the two films, and PET-MAD relaxed them, and then, with every mass set to 25 u, melted the middle of the stack at 5000 K, held it at 3200 K for 4.5 ps, cooled it to 1400 K in 9 ps and then to 100 K, and relaxed it. r²SCAN at 500 eV (PAW, Γ point, dipole correction) then relaxed it for up to 12 steps, towards 0.12 eV/Å. Atoms tagged 0 stayed where the potentials put them, and those tagged 2 moved as one body. The undoped stacks' and crystalline oxides' values were calculated beforehand in the DFT code, with the same PAW files. A threshold shift is the vacuum step of a blank, which is the same stack with a layer of HfO₂, less this stack's.", "check_against_measurements": "This method missed its check: for six elements, differences between mean shifts were 0.32 V off, where 0.25 was allowed and predicting no change gives 0.44. That supports a large change's direction, and not its size. The other quantities are unchecked. No measured shift was compared for B. No measured shift was compared for Li.", "limits": "There is no silicon channel, gate metal or fixed charge, and the layer was put at the interface by hand. The potentials have no explicit long-range electrostatics. PET-MAD's energies favour large dipoles more than r²SCAN's do, so it probably exaggerates differences between layers. The slab's free faces can set its gap. The melt's height is fixed by an assumed volume for each oxide, which the added thickness mostly repeats.", "note": "This is one small glass. Its step scatters from glass to glass by 0.6 to 1.2 V, depending on the layer, so only the mean of many is a prediction. A state's shares are as the DFT code divides it among the atoms, and another division would give other shares.", "zero_of_the_shifts": "The blank only adds HfO₂ to HfO₂, which should shift nothing, yet its vacuum step lies 0.26 ± 0.05 V from that of the stack with no layer, for an unknown cause. So the zero of these shifts is unsure by about that much, and those from the blank were mostly more negative than the measured ones.", "threshold_shift_of_all_cells_V": {"mean": -0.619, "standard_error": 0.096, "cells": 128, "mean_from_the_stack_with_no_layer": -0.355}, "r2SCAN": {"vacuum_step_hafnia_less_silica_eV": -0.998, "slab_gap_eV": 4.25, "highest_filled_state_shares": {"O": 0.94, "Si": 0.0, "Hf": 0.05, "B": 0.0, "Li": 0.0}, "lowest_empty_state_shares": {"O": 0.39, "Si": 0.0, "Hf": 0.6, "B": 0.0, "Li": 0.0}, "threshold_shift_V": -0.629, "largest_force_left_eV_per_angstrom": 0.811, "dopants": {"B": {"effective_coordination_number": 2.96, "oxygen_bond_angstrom": 1.37, "share_of_its_oxygens_on_Si": 0.07, "share_of_its_oxygens_on_Hf": 0.73}, "Li": {"effective_coordination_number": 3.22, "oxygen_bond_angstrom": 2.052, "share_of_its_oxygens_on_Si": 0.71, "share_of_its_oxygens_on_Hf": 0.71}}, "Si_O_Si_bridges": 44, "oxygens_on_one_Si": 8, "O_O_bonds": 0}, "structure_from_the_learned_potentials": {"cell_angstrom": [10.5, 10.5, 28.0], "elements": "O O O Si O Si Si Si O O O O O O Si O Si Si O O O O O O Si O Si O O Si Si Si O Si O O O Si Si O O O O O O O O Si O O O Si O Si O O O O O O Si O Si O Si O Si O Si O Si O O O O O O O Hf O O O O O O Hf Hf Hf O Hf O Hf O O Hf O O O O O O O O O O Hf O O Hf O O O O Hf O Hf Hf O O O O Hf O Hf O O Hf O O O Hf Hf O O Hf Hf Hf Hf O Hf Hf O O Hf B O O B Li O B O Li O B O B O O B O O", "tags": "101000111111111001111000110001010101111100111011101011100000001001110000112112112122122211111222121211211222112211112222212112211111212222212221111111111111111111", "positions_angstrom": [[5.264, 7.728, 11.341], [4.009, 0.845, 5.732], [7.359, 4.415, 15.286], [4.506, 9.771, 5.847], [3.148, 3.468, 6.199], [2.521, 4.906, 6.796], [3.78, 5.067, 9.708], [8.992, 3.016, 9.232], [4.948, 10.244, 12.258], [1.016, 7.639, 14.287], [8.331, 1.34, 11.572], [3.167, 5.756, 16.064], [3.059, 6.233, 10.569], [9.149, 7.284, 12.726], [10.012, 2.05, 14.681], [4.399, 2.02, 8.092], [7.486, 9.611, 6.038], [4.311, 2.14, 9.752], [4.137, 2.176, 13.017], [3.427, 1.054, 10.601], [7.39, 9.115, 11.915], [7.993, 0.663, 5.897], [10.472, 0.589, 6.281], [8.596, 8.468, 5.624], [5.823, 9.254, 11.37], [7.553, 6.782, 10.647], [9.773, 7.464, 6.18], [3.448, 8.718, 5.136], [9.188, 4.302, 8.309], [3.738, 0.838, 12.199], [3.411, 1.947, 6.794], [0.141, 6.765, 13.228], [0.634, 7.739, 5.29], [9.968, 1.744, 11.574], [2.069, 1.305, 7.453], [0.511, 0.577, 11.167], [2.056, 8.757, 11.589], [8.44, 7.919, 11.421], [1.884, 7.296, 10.881], [7.722, 3.412, 10.151], [2.666, 6.396, 6.088], [0.243, 10.16, 8.677], [9.459, 8.529, 10.31], [3.553, 3.532, 10.124], [10.273, 2.352, 13.062], [9.349, 5.873, 6.107], [5.876, 9.776, 9.82], [1.204, 10.023, 12.19], [1.319, 7.728, 9.448], [8.902, 1.745, 8.175], [5.748, 1.99, 10.523], [9.834, 4.478, 6.821], [5.36, 5.288, 10.079], [7.087, 2.476, 11.316], [10.162, 2.782, 10.335], [1.863, 9.152, 6.976], [10.144, 7.732, 7.757], [6.03, 9.548, 5.265], [9.42, 3.087, 6.015], [0.948, 4.583, 6.97], [9.185, 1.55, 6.575], [3.348, 5.159, 8.153], [5.983, 6.753, 10.232], [7.209, 9.273, 7.601], [2.166, 7.961, 5.861], [6.821, 3.042, 12.796], [0.004, 8.584, 9.066], [0.887, 6.473, 11.822], [1.078, 0.036, 7.337], [4.611, 9.432, 7.444], [5.838, 8.989, 8.399], [5.655, 7.423, 8.788], [10.438, 9.69, 13.118], [2.99, 4.376, 18.762], [1.568, 4.046, 22.812], [0.39, 0.848, 15.244], [5.815, 8.715, 14.65], [4.007, 0.537, 22.862], [0.205, 9.33, 15.101], [0.354, 4.208, 19.142], [1.603, 2.299, 20.855], [6.196, 6.458, 14.965], [1.567, 0.546, 22.808], [6.819, 7.54, 22.813], [8.638, 0.988, 18.61], [5.444, 4.04, 21.339], [0.196, 4.042, 21.336], [8.113, 5.789, 22.436], [10.487, 5.367, 13.988], [1.877, 2.587, 18.585], [0.654, 9.093, 17.088], [1.622, 5.82, 18.729], [5.629, 7.309, 19.16], [4.009, 4.039, 22.863], [5.444, 0.538, 21.34], [9.257, 0.542, 22.864], [8.438, 1.73, 14.8], [1.605, 9.29, 20.854], [2.756, 7.27, 17.845], [9.26, 4.041, 22.862], [7.724, 8.728, 18.212], [0.409, 7.548, 19.183], [9.576, 2.294, 21.046], [3.62, 1.933, 18.12], [0.508, 5.666, 16.993], [8.111, 9.288, 22.438], [9.581, 9.294, 21.049], [4.328, 2.288, 21.049], [5.685, 9.269, 18.378], [5.81, 5.204, 16.939], [6.854, 5.791, 20.853], [9.579, 5.791, 21.043], [6.207, 0.517, 14.467], [6.937, 2.132, 18.71], [0.537, 0.509, 19.111], [1.522, 4.732, 15.278], [8.11, 2.291, 22.439], [4.329, 9.288, 21.046], [6.855, 9.285, 20.856], [6.819, 4.043, 22.809], [1.569, 7.539, 22.806], [6.562, 2.464, 14.778], [1.605, 5.787, 20.85], [9.285, 7.945, 17.546], [2.576, 3.807, 13.866], [4.329, 5.788, 21.046], [0.193, 0.544, 21.339], [5.816, 0.549, 19.272], [3.631, 9.623, 18.415], [5.608, 3.935, 19.154], [1.828, 9.168, 18.693], [4.303, 3.552, 17.204], [9.261, 7.539, 22.859], [9.043, 8.536, 15.667], [0.196, 7.54, 21.334], [5.447, 7.538, 21.339], [2.86, 5.788, 22.435], [2.859, 2.29, 22.438], [4.009, 7.538, 22.863], [6.754, 5.625, 18.731], [2.86, 9.287, 22.437], [6.853, 2.289, 20.856], [6.816, 0.539, 22.809], [9.619, 4.208, 17.436], [6.466, 5.346, 15.716], [4.6, 7.658, 16.382], [6.132, 2.456, 16.891], [9.944, 1.195, 18.455], [7.851, 0.078, 13.288], [8.1, 3.838, 18.647], [3.702, 3.086, 13.965], [10.196, 3.485, 15.506], [8.802, 4.593, 14.038], [2.416, 0.296, 12.961], [3.513, 6.885, 16.733], [5.857, 10.064, 16.6], [5.514, 7.586, 15.325], [2.156, 3.354, 16.635], [10.435, 2.236, 17.725], [5.936, 9.958, 15.269], [8.477, 6.074, 17.654], [4.566, 3.245, 15.055]]}, "structure_after_r2SCAN": {"cell_angstrom": [10.5, 10.5, 28.0], "elements": "O O O Si O Si Si Si O O O O O O Si O Si Si O O O O O O Si O Si O O Si Si Si O Si O O O Si Si O O O O O O O O Si O O O Si O Si O O O O O O Si O Si O Si O Si O Si O Si O O O O O O O Hf O O O O O O Hf Hf Hf O Hf O Hf O O Hf O O O O O O O O O O Hf O O Hf O O O O Hf O Hf Hf O O O O Hf O Hf O O Hf O O O Hf Hf O O Hf Hf Hf Hf O Hf Hf O O Hf B O O B Li O B O Li O B O B O O B O O", "tags": "101000111111111001111000110001010101111100111011101011100000001001110000112112112122122211111222121211211222112211112222212112211111212222212221111111111111111111", "positions_angstrom": [[5.297, 7.594, 11.324], [4.009, 0.845, 5.732], [7.303, 3.952, 15.206], [4.506, 9.771, 5.847], [3.148, 3.468, 6.199], [2.521, 4.906, 6.796], [3.782, 5.0, 9.698], [9.026, 3.002, 9.228], [4.894, 10.062, 12.232], [0.934, 7.285, 14.122], [8.362, 1.178, 11.403], [2.998, 5.839, 15.476], [3.06, 6.141, 10.581], [9.065, 7.082, 12.634], [10.022, 1.706, 14.569], [4.399, 2.02, 8.092], [7.486, 9.611, 6.038], [4.312, 2.085, 9.748], [4.23, 1.932, 13.076], [3.437, 0.986, 10.591], [7.405, 8.993, 11.863], [7.993, 0.663, 5.897], [10.472, 0.589, 6.281], [8.596, 8.468, 5.624], [5.828, 9.124, 11.357], [7.58, 6.693, 10.508], [9.773, 7.464, 6.18], [3.448, 8.718, 5.136], [9.188, 4.302, 8.309], [3.715, 0.674, 12.174], [3.411, 1.947, 6.794], [0.03, 6.469, 13.05], [0.634, 7.739, 5.29], [9.995, 1.566, 11.46], [2.069, 1.305, 7.453], [0.512, 0.367, 11.101], [2.036, 8.564, 11.664], [8.439, 7.803, 11.334], [1.852, 7.173, 10.839], [7.769, 3.366, 10.173], [2.666, 6.396, 6.088], [0.243, 10.16, 8.677], [9.499, 8.453, 10.296], [3.547, 3.47, 10.132], [10.293, 2.076, 12.977], [9.349, 5.873, 6.107], [5.867, 9.729, 9.837], [1.165, 9.849, 12.184], [1.388, 7.748, 9.411], [8.902, 1.745, 8.175], [5.77, 1.917, 10.453], [9.834, 4.478, 6.821], [5.372, 5.21, 10.003], [7.128, 2.329, 11.241], [10.217, 2.68, 10.293], [1.863, 9.152, 6.976], [10.144, 7.732, 7.757], [6.03, 9.548, 5.265], [9.42, 3.087, 6.015], [0.948, 4.583, 6.97], [9.185, 1.55, 6.575], [3.348, 5.159, 8.153], [5.998, 6.669, 10.171], [7.209, 9.273, 7.601], [2.166, 7.961, 5.861], [6.874, 2.812, 12.746], [0.041, 8.575, 9.057], [0.759, 6.282, 11.613], [1.078, 0.036, 7.337], [4.611, 9.432, 7.444], [5.838, 8.989, 8.399], [5.655, 7.423, 8.788], [10.384, 9.468, 13.071], [3.154, 3.587, 18.994], [1.664, 3.406, 22.641], [0.338, 0.473, 15.168], [5.864, 8.282, 14.488], [4.103, -0.103, 22.691], [0.188, 8.941, 15.047], [0.414, 3.643, 19.004], [1.7, 1.659, 20.684], [6.185, 5.991, 14.824], [1.663, -0.094, 22.637], [6.916, 6.9, 22.642], [8.77, 0.351, 18.359], [5.541, 3.4, 21.168], [0.293, 3.402, 21.166], [8.209, 5.149, 22.266], [10.366, 5.042, 13.773], [1.897, 1.973, 18.538], [0.839, 8.521, 16.92], [1.828, 5.086, 18.507], [5.684, 6.687, 19.029], [4.106, 3.399, 22.692], [5.541, -0.102, 21.169], [9.354, -0.098, 22.693], [8.435, 1.408, 14.646], [1.702, 8.65, 20.683], [2.931, 6.609, 17.73], [9.357, 3.401, 22.691], [7.886, 7.921, 18.182], [0.578, 6.88, 19.018], [9.672, 1.654, 20.876], [3.453, 1.274, 17.638], [0.405, 5.374, 16.877], [8.207, 8.649, 22.267], [9.677, 8.654, 20.878], [4.424, 1.649, 20.878], [5.864, 8.621, 18.23], [5.734, 4.751, 16.824], [6.951, 5.151, 20.682], [9.675, 5.151, 20.872], [6.26, 0.092, 14.414], [7.099, 1.479, 18.54], [0.647, -0.079, 18.936], [1.441, 4.609, 15.12], [8.206, 1.651, 22.268], [4.426, 8.648, 20.875], [6.952, 8.645, 20.684], [6.916, 3.403, 22.638], [1.665, 6.9, 22.635], [6.507, 2.052, 14.666], [1.702, 5.148, 20.679], [9.463, 7.234, 17.408], [2.481, 3.356, 13.962], [4.426, 5.148, 20.875], [0.29, -0.096, 21.168], [5.897, -0.058, 19.094], [3.782, 8.979, 18.251], [5.71, 3.304, 18.984], [1.985, 8.518, 18.538], [4.407, 2.985, 17.279], [9.357, 6.899, 22.688], [9.092, 8.066, 15.639], [0.293, 6.9, 21.163], [5.544, 6.898, 21.168], [2.957, 5.148, 22.264], [2.956, 1.65, 22.267], [4.106, 6.898, 22.692], [6.829, 5.051, 18.571], [2.957, 8.647, 22.266], [6.949, 1.649, 20.685], [6.913, -0.101, 22.638], [9.704, 3.698, 17.317], [6.41, 4.886, 15.607], [4.74, 7.246, 16.3], [6.176, 1.899, 16.791], [10.079, 0.597, 18.25], [8.058, -0.143, 13.189], [8.184, 3.22, 18.481], [3.674, 2.762, 14.046], [10.255, 3.116, 15.402], [8.624, 4.196, 13.816], [2.369, 0.175, 12.916], [3.56, 6.548, 16.478], [6.253, 9.467, 16.498], [5.573, 7.157, 15.177], [2.137, 3.583, 16.846], [10.552, 1.688, 17.571], [6.112, 9.472, 15.166], [8.471, 5.433, 17.435], [4.537, 2.931, 15.121]]}, "run_times": ["melt and quench of 2 cells with the learned potential PET-MAD, 64 runs (162 atoms): 2,270 to 5,914 s each on 4 vCPUs (AMD EPYC, Intel Xeon).", "r²SCAN relaxation, 128 runs (162 atoms): 100 to 643 s each on 16 vCPUs (AMD EPYC, Intel Xeon).", "HSE06 single point, 4 runs (162 atoms): 391 to 588 s each on 16 vCPUs (AMD EPYC)."]}